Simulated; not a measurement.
{"formula": "LaNb3O9", "space_group": "P2_1/m", "property": "point defect", "of": {"defect": "O vacancy", "site": ["O", "2e", 0.08, 0.25, 0.9868]}, "method": {"name": "r²SCAN supercell at one k-point, searched from several starting structures in PBEsol, corrected for its size, and set against HSE06's band edges", "program": "VASP 6.6.1, with our DFT code for the band edges and the permittivity, and pydefect 0.10.1 for the correction", "known_error": "Seven anion vacancies' levels were 0.6 eV from measured ones on average; formation energies were 0.5 eV off for Schottky and Frenkel pairs, nearly all in halides, and a like calculation of neutral oxygen vacancies was 0.8 eV off."}, "notes": ["The remaining notes are on the crystal's structure and ground state.", "In a wide-gap oxide of Ti, V, Nb, Ta, Mo or W, the gap in r²SCAN is typically 0 to 15% below the measured edge of absorption, by our tests."], "caution": "Some of these results are doubtful; see the notes after them.", "values": {"stable_charges": null, "transition_levels": null, "formation_energy_with_fermi_level_at_valence_band_top_eV": null, "formation_energy_with_fermi_level_in_mid_gap_eV": null}, "structure": {"cell": {"a": 5.479, "b": 7.592, "c": 8.216, "beta": 91.99}, "sites": [["La", "2e", 0.033, 0.25, 0.4358], ["Nb", "2a", 0, 0, 0], ["Nb", "4f", 0.4774, 0.0079, 0.7014], ["O", "2e", 0.08, 0.25, 0.9868], ["O", "2e", 0.3599, 0.25, 0.6636], ["O", "2e", 0.4487, 0.25, 0.3105], ["O", "4f", 0.157, 0.5511, 0.7879], ["O", "4f", 0.2692, 0.5357, 0.4658], ["O", "4f", 0.3156, 0.5468, 0.1219]], "relaxed_in": "r²SCAN", "starting_structure": "a calculated one from the Alexandria database"}, "ground_state": {"method": "r²SCAN", "program": "our DFT code", "energy_above_hull_meV_per_atom": 0, "magnetic_order": "none"}, "notes_on_the_results": {"notes": ["The perfect crystal gains by a distortion that a defect or a carrier set off in another calculation, so it is probably unstable at 0 K, and these numbers are for the undistorted form.", "Charges from +2 to 0 were calculated, in a supercell of 104 atoms whose images lie 11.2 Å apart. There, at one mean-value k-point, away from Γ, VASP relaxed eight defect structures with PBEsol, and then, with r²SCAN, the best at each charge that the defect held. A relaxation stops, often at its first step in the second functional, once it is predicted to gain under 4 meV more in the first or 8 meV in the second, and that gain is counted. One that runs out of steps may have up to 50 meV left. The size correction (after Kumagai and Oba) uses a static permittivity taken as 42 to over 200 by axis. In our DFT code's perturbation theory with r²SCAN a polar vibration is imaginary, at 222i cm⁻¹, so the crystal has no static permittivity of its own, and that vibration is taken as real and very soft. Of three sites it is on the one that is lowest at a charge of +2, by 1.10 and 1.38 eV in PBEsol. Its other charges were started only there, and on another site its levels may differ. Of the six sites that O has, only three were calculated.", "In our DFT code's perturbation theory with r²SCAN a polar vibration at Γ is imaginary, at 222i cm⁻¹, so the crystal would distort, unless zero-point motion or heat holds it. The numbers below are for its undistorted form, and may include some of that distortion's gain. Any correction for the cell's size uses a stand-in for its permittivity. So they are printed only as calculated, and, whatever is said below, none counts as a value.", "The band edges are HSE06's, by our DFT code, 4.0 eV apart. Aligned by the mean electrostatic potential, HSE06's valence-band top lies 0.70 eV below r²SCAN's, and its conduction-band bottom 0.30 eV above r²SCAN's, whose gap is 3.03 eV with the supercell's settings. Unless it is said below, a deep level stays put while those edges move, so its depth changes by that edge's shift.", "As the Fermi level rises through the gap, the defect's charge goes from +2 to +1, then 0. (+2/+1) is shallow: no deeper state of its electron was found, and a hydrogen-like model with a calculated band mass of 1 free-electron masses binds it by under 0.01 eV. (+1/0) is shallow: no deeper state of its electron was found, and a hydrogen-like model with a calculated band mass of 1 free-electron masses binds it by under 0.01 eV. No negative state was found to be stable in the gap.", "At a charge of +2, its 2 nearest Nb (at first 1.95 Å away) move about 0.35 Å outwards.", "Formation energy: −2.74 eV with the Fermi level in mid-gap (−6.77 eV at the valence-band top and 1.28 eV at the conduction-band bottom), under the conditions of growth that favour the defect most, with a chemical potential, counted from the element at 0 K, of −3.52 eV for O, in equilibrium with solid LaNbO₄ from the Materials Project and solid NbO₂ from the Materials Project. Under the conditions that favour it least, it costs 2.42 eV more. Where the energy is below zero, the defect would form until it had moved the Fermi level.", "No run was made at a negative charge, since the search stops where PBEsol shows no level of the defect's own for more electrons, so such a state isn't ruled out."]}, "run_times": {"this_property": ["Our DFT code, r²SCAN single point (26 atoms, 24 k-points): 12 s on 4 vCPUs (AMD EPYC).", "Our DFT code, HSE06 single point with band energies (26 atoms, 16 k-points, bands at 7 k-points): 3.1 min on 16 vCPUs (AMD EPYC).", "Our DFT code, r²SCAN single point with band energies (26 atoms, 54 k-points, bands at 4 k-points): 10 s on 16 vCPUs (AMD EPYC).", "Our DFT code, r²SCAN DFPT Γ-point phonons, permittivity and Born charges with their ground state (26 atoms, 24 k-points, further k-points of its own for the field's response): 93 s on 16 vCPUs (AMD EPYC).", "pydefect, finite-size charge corrections, 9 runs: 2 to 7 s each on 4 vCPUs, summing to 37 s.", "Its runs, timed or not, include those on the perfect crystal, and any on an element, but not those behind its hull of competing phases."]}}